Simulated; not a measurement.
{"formula": "TiCuGe", "space_group": "Pnma", "property": "electron–phonon coupling and superconductivity", "method": {"name": "Harmonic phonons and their coupling to the electrons by linear response in r²SCAN, without spin–orbit coupling, and then the isotropic Eliashberg equations, with an assumed μ* of 0.13, the conventional value (arXiv:cond-mat/9604124), which we take at the phonons' root mean square energy", "program": "dft", "known_error": "In our tests on 39 superconductors it gave 0.3 to 5.5 times the measured transition temperature, and typically 1.3 times, on 20 its λ was typically 1.5 times the value inferred from experiment, and a few metals that hardly superconduct, or don't, got transitions of up to 12 K."}, "notes": ["The mesh of phonons stands for a supercell 11 Å wide. The electrons' smearing of 0.4 eV, with which the phonons were calculated, can hide a weak charge-density wave. For the sums over the Fermi surface, the phonons and their coupling were interpolated onto a much denser mesh.", "A transition temperature of zero means that none was found down to 0.1 K.", "The remaining notes are on the crystal's structure and ground state.", "A real form can lie above another if it is made at high pressure or temperature. DFT can also misrank two forms, as r²SCAN puts rutile above anatase, and hcp Co above bcc."], "caution": "Some of these results are doubtful; see the notes after them.", "structure": {"cell": {"a": 6.263, "b": 3.799, "c": 7.246}, "sites": [["Ti", "4c", 0.0212, 0.25, 0.1847], ["Cu", "4c", 0.1526, 0.25, 0.5672], ["Ge", "4c", 0.2632, 0.25, 0.8832]], "relaxed_in": "r²SCAN", "starting_structure": "a calculated one from the Materials Project"}, "values": {"electron_phonon_coupling_lambda": 0.31, "lambda_by_the_element_that_moves": {"Ti": 0.09, "Cu": 0.11, "Ge": 0.1}, "three_lowest_branches_share_of_lambda_percent": 17, "most_strongly_coupled_share_of_the_zone_that_gives_half_of_lambda_percent": 44, "superconducting_temperature_K": 0.0, "superconducting_temperature_at_other_mu_star_K": {"0.10": 0.11, "0.16": 0}, "superconducting_temperature_anisotropic_K": 0.0, "sommerfeld_coefficient_with_phonon_enhancement_mJ_per_K2_per_mol_of_formula_units": 5.4, "states_of_both_spins_at_fermi_level_per_eV_per_atom": 0.59, "plasma_energy_eV": 2.5, "root_mean_square_fermi_speed_1e6_m_per_s": 0.24, "coupling_weighted_logarithmic_mean_phonon_energy_meV": 19, "coupling_weighted_root_mean_square_phonon_energy_meV": 22, "lambda_times_mean_square_phonon_energy_meV2": 150, "phonon_energy_below_which_half_of_lambda_lies_meV": 20, "highest_phonon_energy_meV": 36}, "ground_state": {"method": "r²SCAN", "program": "dft", "energy_above_hull_meV_per_atom": 22, "magnetic_order": "none"}, "notes_on_the_results": {"notes": ["With an eighth of the points on the mesh for the Fermi surface, λ comes out within 1%. The full mesh's density of states is within 3% of the converged one. The phonons' own mesh wasn't refined. At q = (0, 0, 0.5), q = (0, 0.5, 0), q = (0, 0.5, 0.5), q = (0.5, 0, 0.5), q = (0.5, 0.5, 0) and q = (0.5, 0.5, 0.5) in the reciprocal axes of the cell that is given, where a distortion would double the primitive cell, the phonons are merely interpolated, so an instability there could be missed.", "The remaining notes are on the crystal's structure and ground state.", "The crystal lies 22 meV per atom above another structure of this formula, one built by analogy with a form of HfCuGe, in space group I4/mmm."]}, "run_times": {"this_property": ["r²SCAN single point (12 atoms, 48 k-points): 9 s on 4 vCPUs (AMD EPYC).", "r²SCAN single point (12 atoms, 540 k-points): 10 s on 16 vCPUs (AMD EPYC).", "r²SCAN relaxation (12 atoms, 224 k-points, 2 steps): 8 s on 16 vCPUs (AMD EPYC).", "r²SCAN DFPT electron–phonon coupling with its ground state, Boltzmann resistivity and Eliashberg equations (12 atoms, 324 k-points, 12-point q-mesh, 6,144-point fine k- and q-mesh): 59 min on 60 vCPUs (Intel Xeon).", "Together these used 59 vCPU-hours."]}}